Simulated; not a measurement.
{"formula": "Y2PtCu3Al4", "space_group": "P-4m2", "property": "optical response and colour of a metal", "method": {"name": "r²SCAN", "program": "dft", "known_error": "In our tests on 21 metals, its reflectance near 633 nm missed the measured one by 4 percentage points in the median, but by 19 to 28 in copper, TiN and AuAl₂, and in an earlier test by 38 in VN."}, "notes": ["The spectrum is that of independent particles, without local fields or spin–orbit coupling. The free electrons' damping isn't calculated, but taken as 0.1 eV. The transitions between bands are smeared by 0.1 eV, and their lifetimes, which would smooth peaks and dips, are left out.", "A reflectance is a flat surface's at normal incidence, and the colour is that of its mirror reflection in daylight. They and ε are means over polarisations. The film is free-standing and has that mean ε, and the sunlight is AM1.5G. The sphere is far smaller than the wavelength, and a value for a range is a mean over photon energy.", "r²SCAN puts the filled d bands of Cu too high, so any transitions from them begin too low, in a true metal by some tenths of an eV.", "The lowest plasmon is taken as the first energy at which ε₁ rises through zero with an ε₂ under 2, or under 5 if that zero is sharp. The strongest peak of energy loss can lie far higher. Over 8 eV ε₁ often grazes zero, so the plasmon can be many eV wide, and another zero could have counted. Its energy hasn't been tested against measurement."], "values": {"unscreened_plasma_energy_of_free_electrons_eV": 5.27, "least_unscreened_plasma_energy_over_polarisations_eV": 4.27, "polarisation_of_plasmon_and_onset": "across c", "lowest_plasmon_eV": 14.32, "interband_onset_eV": null, "reflectance_percent": {"450 nm": 42, "550 nm": 55, "633 nm": 68, "650 nm": 69}, "permittivity_at_633_nm": {"ε1": -9.7, "ε2": 9.9}, "interband_ε2": {"0.5 eV": 80, "0.75 eV": 44, "1 eV": 33, "1.25 eV": 21, "1.5 eV": 18, "2 eV": 9.1, "3 eV": 8.1, "5 eV": 8.1}, "plasmonic_quality_−ε1/ε2_at_633_nm": 0.97, "colour_CIELAB": {"L*": 79, "a*": 8, "b*": 15, "C*": 17}, "sunlight_absorbed_by_an_opaque_piece_percent": 34, "daylight_through_a_10_nm_film_percent": 45, "width_of_hyperbolic_range_eV": 0.0, "absorption_of_a_small_sphere_in_water_um2_per_um3": {"400 to 700 nm": 27, "700 to 1350 nm": 4.4}, "mean_interband_ε2_from_800_to_2500_nm": 35}, "structure": {"cell": {"a": 4.129, "c": 10.178}, "sites": [["Y", "2g", 0, 0.5, 0.2512], ["Pt", "1a", 0, 0, 0], ["Cu", "1b", 0.5, 0.5, 0], ["Cu", "2g", 0, 0.5, 0.6328], ["Al", "1c", 0.5, 0.5, 0.5], ["Al", "1d", 0, 0, 0.5], ["Al", "2g", 0, 0.5, 0.8679]], "relaxed_in": "r²SCAN", "starting_structure": "a calculated one from the Alexandria database"}, "ground_state": {"method": "r²SCAN", "program": "dft", "energy_above_hull_meV_per_atom": 66, "magnetic_order": "none"}, "notes_on_the_results": {"notes": ["The free electrons' plasma energy is 5.27 eV (5.7 across c and 4.3 along c). The plasmon is given for light polarised across c, where the crystal conducts best. That polarisation's ε₁ first rises through zero at 3.14 eV, but with an ε₂ of 7.6 that is too damped to count as a plasmon. The lowest zero that is sharp, or has little loss, is the plasmon at 14.32 eV.", "Up to 8 eV, the mean ε₂ of the transitions between bands has a local peak of 11 at 3.9 eV. For light polarised across c, the ε₂ of the transitions between bands is already over 1 at 0.3 eV, the lowest energy that is looked at, so no onset is given. A clear window, in which it stays under 1 just above the plasmon, is looked for only where the plasmon lies under 5 eV.", "Between 0.5 and 5 eV, a small sphere of it in water absorbs with its most prominent peak at 2.32 eV, where its cross-section for each volume is 36 μm² per μm³ and ε is −3.1 + 5.9i for the polarisation that absorbs most. By 5 eV that cross-section has risen further, to 65. The sphere's plasmon needs ε₁ near −3.5 and a small ε₂.", "From 2.54 eV to 3.13 eV, ε₁ is negative for one polarisation and positive for another, and that is the widest of several such stretches. But to count as hyperbolic it has to be larger in size than ε₂ in both, and no such range is 0.05 eV wide. Within that stretch it comes nearest at 2.76 eV, where ε is −2.4 + 8.9i across c and 2.3 + 7.0i along c."]}, "run_times": {"this_property": ["r²SCAN single point with independent-particle optics (10 atoms, 384 k-points, 192-point k-mesh for the optics, 125 bands, k·p interpolation between the k-points): 1.8 min on 4 vCPUs (Intel Xeon)."]}}